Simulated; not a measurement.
{"formula": "Pt3In2", "space_group": "P6_3/mmc", "property": "Seebeck coefficient against doping and temperature", "of": {"carriers": "holes"}, "method": {"name": "Boltzmann equation at a constant relaxation time, on HSE06's bands with spin–orbit coupling, as our own script fitted them to its levels and r²SCAN's", "program": "The DFT code and BoltzTraP2 26.3.1", "known_error": "In our tests on five undoped semimetals at 300 K, it had the wrong sign in two, and missed the measured coefficients by 8 to 79 μV/K, while it gave another, Fe₂VAl, a false gap of about 1 eV. In later tests with the DFT code on ScAs and WSi₂, whose bands overlap by over 1 eV, it had the right signs, and missed their small coefficients by up to 7 μV/K. Our only test on a doped crystal whose bands overlap by over 0.1 eV in r²SCAN was Cu₃SbSe₄, which is really a semiconductor, and there it missed measured coefficients by up to 370 μV/K."}, "notes": ["Each mass is that of one parabolic band with as many holes and the same conductivity or Seebeck coefficient. Those are of the holes alone, and count the undoped crystal's own among them.", "The values without an axis are for grains of all orientations side by side.", "While one sign of carrier conducts, the coefficient depends on how the relaxation time changes with energy, and not on its length. The second set of values has scattering in proportion to the density of states, which in doped crystals missed measurements by more, nearly always falling short, and sometimes had the wrong sign. Among undoped semimetals it had the measured sign in CoSi, NbP, NbAs, TaAs and ScAs, but on r²SCAN's bands not in Fe₂VAl.", "Doping only moves the Fermi level in the static crystal's bands, which is crude at 10²¹ per cm³. Phonon drag and polarons are left out, and whether the crystal can be so doped or so heated isn't calculated."], "caution": "Some of these results are doubtful; see the notes after them.", "structure": {"cell": {"a": 5.612, "c": 13.825}, "sites": [["Pt", "12k", 0.1657, 0.3314, 0.0905], ["In", "2b", 0, 0, 0.25], ["In", "2c", "1/3", "2/3", 0.25], ["In", "4f", "1/3", "2/3", 0.5823]], "relaxed_in": "r²SCAN", "starting_structure": "a calculated one from the Materials Project"}, "values": {"seebeck_coefficient_microvolt_per_K": null}, "ground_state": {"method": "r²SCAN", "program": "dft", "energy_above_hull_meV_per_atom": 0, "magnetic_order": "none"}, "notes_on_the_results": {"notes": ["The interpolation misses further points by about 14 meV, which is more than our check allows. So the figures are only a guide, and aren't counted as this crystal's values.", "The bands are r²SCAN's, corrected by a fit to HSE06's own levels at 48 k-points. Near the edges the fit misses a point that is left out of it by about 13 meV, on average.", "The bands have an overlap of 0.71 eV, against an overlap of 0.50 eV in r²SCAN with spin–orbit coupling. A narrow gap or an overlap can change much with the method, and these results with it. HSE06 was made self-consistent on a thin k-mesh, which can widen a narrow gap by about 0.05 eV.", "Within 0.3 eV of their top, the valence bands have maxima at a point near k = (0, 0, 0.44) (2 valleys), at a point near k = (0.04, 0.03, 0) (6 valleys, 0.10 eV lower), at a point near k = (0.5, 0, 0.44) (6 valleys, 0.18 eV lower) and at a point near k = (0.12, 0.12, 0) (6 valleys, 0.24 eV lower). Here k is in the reciprocal axes of the conventional cell. Valleys with a barrier of under 15 meV between them count as one.", "BoltzTraP2 interpolated the bands from 592 k-points that symmetry leaves distinct, and misses further points in and around the overlap by about 14 meV.", "If the real crystal has a gap, even HSE06 may leave it too narrow or closed, since the structure was relaxed without one, which can move the bonds that set it.", "The undoped crystal's own electrons and holes change the coefficient by 10 μV/K or more up to 10²¹ per cm³ at 300 K, up to 10²¹ at 600 K and up to 10²¹ at 900 K, and the second set's often at heavier doping and lower temperature too. Those values hang on the overlap, and on giving electrons and holes the same relaxation time.", "The undoped values hang on the overlap, and the coefficient above all on the assumption that electrons and holes have the same relaxation time. At 900 K the two sets disagree even in its sign, so the bands alone don't settle it.", "The highest power factor is sought among the dopings of 10¹⁷ to 10²¹ per cm³ that give the coefficient the carriers' own sign, and leave the Fermi level within 0.5 eV of the overlap. At 600 and 900 K it is still rising at one of those limits. At 300, 600 and 900 K its coefficient is under 100 μV/K in size, so the carriers' own conduction of heat would leave a poor thermoelectric."]}, "run_times": {"this_property": ["r²SCAN+SOC single point with band energies, 19 runs (20 atoms, 192 k-points): from 31 s (bands at 4 k-points) to 3.2 min (bands at 42 k-points) on 16 vCPUs, summing to 31 min.", "Gaussian-process model of a hybrid's correction to the bands, 4 runs: 3 s each on 4 vCPUs (AMD EPYC), summing to 12 s.", "HSE06+SOC single point with band energies, 7 runs (20 atoms, 18 k-points, bands at 6 k-points, light settings): 3.9 to 11 min each on 16 vCPUs, summing to 55 min.", "BoltzTraP2, band interpolation and Boltzmann transport (20 atoms, 21 bands, 592 irreducible k-points): 20 s on 4 vCPUs (AMD EPYC).", "BoltzTraP2, band interpolation and search for valleys (20 atoms, 21 bands, 592 irreducible k-points): 14 s on 4 vCPUs (AMD EPYC).", "Together these used 23 vCPU-hours."]}}